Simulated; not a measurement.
{"formula": "ZnInAlO4", "space_group": "Cmcm", "property": "electronic permittivity and Born charges", "method": {"name": "HSE06 perturbation theory, with the ions held, on the structure from r²SCAN", "program": "dft", "known_error": "In our tests of HSE06 on 19 crystals without moments, the electronic permittivity was typically 2% from the measured one, and at worst 35% too low."}, "notes": ["Those differ slightly, which adds to the error of any difference between the runs, and can by itself fail a check.", "The indices and the reflectance, at normal incidence, hold well below the gap and above the vibrations, and the polarisability is by Clausius and Mossotti's relation. A single permittivity is a mean over directions, and the single index and the reflectance follow from the mean electronic permittivity. The principal indices are listed lowest first, and the birefringence is their spread.", "Tensors have x along a and y in the plane of a and b, and a Born tensor is that of the atom at its site's listed position, with a row for each direction of the field. An element's sites are numbered in the structure's order.", "The structure's stability wasn't tested in HSE06.", "The remaining notes are on the crystal's structure and ground state.", "The gap of an oxide of Zn, Cd, In or tetravalent Sn in r²SCAN is often half the real one."], "caution": "Some of these results are doubtful; see the notes after them.", "values": {"electronic_permittivity": 3.5, "refractive_index": 1.87, "principal_refractive_indices": [1.851, 1.879, 1.883], "birefringence": 0.032, "reflectance_below_the_gap": 0.092, "electronic_polarisability_Å3_per_formula_unit": 8.74, "electronic_permittivity_tensor": [[3.43, 0, 0], [0, 3.55, 0], [0, 0, 3.53]], "born_charges_e": [{"site": "Zn", "mean": 2.15, "tensor": [[2.04, 0, 0], [0, 2.21, 0], [0, 0, 2.21]]}, {"site": "In", "mean": 3.32, "tensor": [[3.21, 0, 0], [0, 3.37, -0.15], [0, 0.09, 3.38]]}, {"site": "Al", "mean": 2.72, "tensor": [[2.73, 0, 0], [0, 2.79, 0], [0, 0, 2.65]]}, {"site": "O1", "mean": -1.96, "tensor": [[-1.42, 0, 0], [0, -2.25, -0.14], [0, -0.13, -2.21]]}, {"site": "O2", "mean": -2.14, "tensor": [[-2.57, 0.08, 0], [0.09, -1.94, 0], [0, 0, -1.91]]}]}, "structure": {"cell": {"a": 5.771, "b": 8.797, "c": 6.348}, "sites": [["Zn", "4c", 0, 0.3353, 0.25], ["In", "4a", 0, 0, 0], ["Al", "4c", 0, 0.6494, 0.25], ["O", "8f", 0, 0.2409, 0.5213], ["O", "8g", 0.2355, 0.5143, 0.25]], "relaxed_in": "r²SCAN", "starting_structure": "a calculated one from the Alexandria database"}, "ground_state": {"method": "r²SCAN", "program": "dft", "energy_above_hull_meV_per_atom": 92, "magnetic_order": "none"}, "notes_on_the_results": {"notes": ["The field's k-mesh was a little too coarse. So HSE06's response is corrected by two thirds of the change that r²SCAN shows from that mesh to a converged one, since HSE06's electronic permittivity changed by about that share in our tests. Uncorrected, the mean electronic permittivity is 3.49."]}, "run_times": {"this_property": ["HSE06 single point (14 atoms, 36 k-points): 13 s on 16 vCPUs (AMD EPYC).", "HSE06 DFPT permittivity and Born charges with their ground state (14 atoms, 36 k-points): 8.0 min on 16 vCPUs (AMD EPYC).", "r²SCAN DFPT permittivity and Born charges with their ground state (14 atoms, 36 k-points): 1.7 min on 4 vCPUs (AMD EPYC).", "r²SCAN DFPT permittivity and Born charges with their ground state (14 atoms, 90 k-points, further k-points of its own for the field's response): 35 s on 4 vCPUs (AMD EPYC 9R45).", "Together these used 2.3 vCPU-hours."]}}